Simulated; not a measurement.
{"formula": "YPd6Zn5", "space_group": "Cmmm", "property": "orbital make-up of the electronic states", "method": {"name": "r²SCAN, with Löwdin's projections of the states", "program": "our DFT code", "known_error": "In our tests on 61 crystals, our DFT code and VASP agreed within 0.05 eV on a centre and 1 point on a share nine times in ten, but another choice of orbitals often changes a share by 10 to 60% of itself, and typically moves a centre by 0.1 eV, or by 0.3 for an early metal's d and 0.7 for a metal's p."}, "notes": ["Our DFT code projects the states on free atoms' orbitals, made orthogonal by Löwdin's method, and our own script averages over energy, so counts and shares are approximate.", "A shell's centre is the mean energy of the middle 80% of its filled states, over all its element's atoms, and its marks are the means around their 10% and 90% points. Its count includes its share of the bonds, so a formally empty shell has one too.", "In our tests against measurement (in arXiv:1505.05245 and arXiv:2007.11150), r²SCAN put the d states of Zn and Cd 1.6 to 3.2 eV too high.", "Energies are from the Fermi level, and states are counted down to −12 eV, or −17 for Y 4d and Zn 3d. A shell may have gaps between its marks, so its centre is a mean and needn't be a level. Weight in a distant band can pull a mark far out, and the centre too.", "Densities of states are of both spins, and are converged to about 5%, except beside narrow peaks and in dips. Those at the Fermi level are averaged over about 0.1 eV, so beside a steep edge they take in its tail.", "The d shell of Y is wide enough to take in part of the neighbours' states, so its weight in the filled states and at the Fermi level can be too high."], "caution": "Some of these results are doubtful; see the notes after them.", "values": {"filled_shells": {"Y 4d": {"electrons_per_atom": 2.3, "centre_eV": -3.23, "lower_mark_eV": -6.1, "upper_mark_eV": -0.5}, "Pd 4d": {"electrons_per_atom": 9.5, "centre_eV": -3.4, "lower_mark_eV": -5.2, "upper_mark_eV": -2.1}, "Zn 3d": {"electrons_per_atom": 10.0, "centre_eV": -7.53, "lower_mark_eV": -7.9, "upper_mark_eV": -6.9}}, "states_at_the_fermi_level_per_eV_per_atom": 0.28, "mean_states_per_eV_per_atom_in_ranges_from_the_fermi_level": {"−1.5 to 0 eV": 0.28, "−0.3 to 0 eV": 0.27, "0 to 0.3 eV": 0.28, "0 to 1.5 eV": 0.37}, "shares_at_the_fermi_level_percent": {"Pd 4d": 21, "Y 4d": 15, "Zn 3d": 1, "the rest": 63}, "states_at_the_fermi_level_per_eV_per_atom_of_its_element": {"Y 4d": 0.51, "Pd 4d": 0.12, "Zn 3d": 0.007}}, "structure": {"cell": {"a": 4.109, "b": 12.44, "c": 7.089}, "sites": [["Y", "2a", 0, 0, 0], ["Pd", "4l", 0, 0.5, 0.271], ["Pd", "8n", 0, 0.1708, 0.2658], ["Zn", "2d", 0, 0, 0.5], ["Zn", "4i", 0, 0.3213, 0], ["Zn", "4j", 0, 0.3358, 0.5]], "relaxed_in": "r²SCAN", "starting_structure": "a calculated one from the Alexandria database"}, "ground_state": {"method": "r²SCAN", "program": "our DFT code", "energy_above_hull_meV_per_atom": 48, "magnetic_order": "none"}, "notes_on_the_results": {"notes": ["Within 1.5 eV of the Fermi level the density of states, per eV and atom and averaged over about 0.1 eV, is highest (0.49) at +0.50 eV. Within 1.5 eV of the Fermi level it is lowest (0.22) at −0.55 eV.", "The rest of the states lies in shells that aren't named, such as most elements' outer s, or in no orbital, as between the atoms. At the Fermi level it is so large that the named shells are a poor description. Most metals' empty p shells aren't projected on, so their neighbours' counts and shares take in part of that weight."]}, "run_times": {"this_property": ["Our DFT code, r²SCAN single point with density of states (12 atoms, 405 k-points, 2,890-point k-mesh for the density of states): 44 s on 16 vCPUs (AMD EPYC)."]}}